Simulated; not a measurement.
{"formula": "Ta4CS5", "space_group": "C2/m", "property": "plasma frequency and Fermi velocity", "method": {"name": "r²SCAN", "program": "The DFT code and BoltzTraP2 26.3.1", "known_error": "In our tests on 28 metals, its plasma frequencies missed the measured ones by 13% in the median and were mostly too high, most of all in the magnets Fe and FeSn, at 1.7 and 2.6 times the measured."}, "notes": ["BoltzTraP2 interpolated the bands from 861 irreducible k-points. The sums over the Fermi surface are at 300 K, without spin–orbit coupling. The plasma frequency is Drude's, unscreened. All electrons are taken to have one mean free path λ, which isn't calculated. Correlations that make electrons heavier are left out."], "caution": "Some of these results are doubtful; see the notes after them.", "structure": {"cell": {"a": 15.254, "b": 3.363, "c": 6.912, "beta": 103.43}, "sites": [["Ta", "4i", 0.1416, 0, 0.0751], ["Ta", "4i", 0.4987, 0, 0.2106], ["C", "2a", 0, 0, 0], ["S", "2c", 0, 0, 0.5], ["S", "4i", 0.3287, 0, 0.1658], ["S", "4i", 0.338, 0, 0.6609]], "relaxed_in": "r²SCAN", "starting_structure": "a calculated one from the Alexandria database"}, "values": {"plasma_frequency_eV": 2.9, "rms_fermi_velocity_1e5_m_per_s": 5.94, "resistivity_times_mean_free_path_1e-16_ohm_m2": 36.7, "lowest_plasma_frequency_eV": 0.64, "highest_plasma_frequency_eV": 4.79, "resistivity_times_mean_free_path_along_best_axis_1e-16_ohm_m2": 14.2, "resistivity_times_mean_free_path_along_worst_axis_1e-16_ohm_m2": 490}, "ground_state": {"method": "r²SCAN", "program": "dft", "energy_above_hull_meV_per_atom": 45, "magnetic_order": "none"}, "notes_on_the_results": {"notes": ["The plasma frequency is 4.79 eV along b, 1.37 at 2° from c and 0.64 at 2° from the normal to the bc plane, with a root mean square of 2.90. On their own k-mesh, these sums have 0.16 states per eV and atom at the Fermi level.", "The resistivity times λ is 14.2 × 10⁻¹⁶ Ω m² along b, 106 at 2° from c and 490 at 2° from the normal to the bc plane, with a harmonic mean of 36.7.", "Its free electrons move almost only along one direction. Such a metal often opens a gap by a Peierls distortion, which needs a larger cell or less symmetry than the relaxation allows."]}, "run_times": {"this_property": ["r²SCAN single point with band energies, 5 runs (10 atoms, 288 k-points): from 10 s (bands at 348 k-points) to 17 s (bands at 861 k-points) on 16 vCPUs (AMD EPYC), summing to 63 s.", "BoltzTraP2, band interpolation and Boltzmann transport, 3 runs (10 atoms, 4 bands): from 3 s (348 irreducible k-points) to 5 s (861 irreducible k-points) on 4 vCPUs (AMD EPYC), summing to 12 s.", "Together these used 18 vCPU-minutes."]}}